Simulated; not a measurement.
{"formula": "CaSnO3", "space_group": "Pnma", "property": "point defect", "of": {"defect": "O vacancy", "site": ["O", "8d", 0.2013, 0.5543, 0.6979]}, "method": {"name": "HSE06 supercell at one k-point, with the atoms held where r²SCAN left them after a search in PBEsol, and corrected for its size", "program": "VASP 6.6.1, with our DFT code for the band gap and the permittivities, and pydefect 0.10.1 for the correction", "known_error": "Seven anion vacancies' levels were 0.5 eV from measured ones on average."}, "notes": ["Charges from +2 to −2 were calculated, in a supercell of 80 atoms whose images lie 11.0 Å apart. There, at one mean-value k-point, away from Γ, VASP relaxed twelve defect structures with PBEsol, and then, with r²SCAN, the best at each charge that the defect held. A relaxation stops, often at its first step in the second functional, once it is predicted to gain under 4 meV more in the first or 8 meV in the second, and that gain is counted. One that runs out of steps may have up to 50 meV left. The size correction (after Kumagai and Oba) uses a static permittivity of 14 to 21 by axis. Of two sites it is on the one that is lowest at a charge of +2, by 0.02 eV in PBEsol. Its other charges were started only there, and on another site its levels may differ.", "VASP then ran HSE06 on four of the defect's structures and on the perfect cell, with the atoms held. Those are the states that were stable in r²SCAN or might become so, and the hybrid hasn't tested any other charge. The valence-band top is the perfect cell's highest level, moved by r²SCAN's step from its k-point to the true top, and the gap of 4.2 eV is HSE06's by our DFT code. These values leave out spin–orbit coupling, which hardly changes the ground state's gap.", "The remaining notes are on the crystal's structure and ground state.", "The gap in r²SCAN is typically 20 to 30% too narrow, by our tests."], "caution": "Some of these results are doubtful; see the notes after them.", "structure": {"cell": {"a": 5.684, "b": 7.894, "c": 5.513}, "sites": [["Ca", "4c", 0.0533, 0.25, 0.4859], ["Sn", "4a", 0, 0, 0], ["O", "4c", 0.4614, 0.25, 0.6036], ["O", "8d", 0.2013, 0.5543, 0.6979]], "relaxed_in": "r²SCAN", "starting_structure": "a measured one from the Crystallography Open Database"}, "values": {"host_band_gap_eV": 4.19, "stable_charges": [2, 1, 0], "transition_levels": [{"charges": "+2/+1", "above_valence_band_eV": 2.98, "below_conduction_band_eV": 1.2}, {"charges": "+1/0", "above_valence_band_eV": 3.03, "below_conduction_band_eV": 1.16}]}, "ground_state": {"method": "r²SCAN", "program": "our DFT code", "energy_above_hull_meV_per_atom": 0, "magnetic_order": "none"}, "notes_on_the_results": {"notes": ["As the Fermi level rises through the gap, the defect's charge goes from +2 to +1, then 0. (+2/+1) lies 2.98 eV above the valence-band top and 1.20 eV below the conduction-band bottom. (+1/0) lies 3.03 eV above the valence-band top and 1.16 eV below the conduction-band bottom. No negative state was found to be stable in the gap (though the crossing (0/−1) lies only 0.33 eV inside the conduction band).", "Counting from the valence-band top, the study from r²SCAN's energies, in the same gap, has (+2/+1) at 2.86 eV; (+1/0) at 2.99 eV.", "At a charge of +2, its 2 nearest Sn (at first 2.06 Å away) move about 0.2 Å outwards, and its nearest Ca (at first 2.35 Å away) moves about 0.15 Å outwards. At a charge of +1, with one unpaired electron and 52% of the atoms' spin on two Sn and three O, its 2 nearest Sn (at first 2.06 Å away) move about 0.05 Å outwards, and its nearest Ca (at first 2.35 Å away) moves about 0.1 Å outwards. At a charge of 0, its 2 nearest Sn (at first 2.06 Å away) move about 0.15 Å inwards, and its nearest Ca (at first 2.35 Å away) moves about 0.1 Å outwards.", "The charge +1 is stable by only 0.02 eV, which is within this method's error, so it may not be stable at all. HSE06 often makes so wide a gap too narrow, by a few tenths of an eV or, in the widest, by over 2 eV, so levels may lie further from one edge or both than is given, and one just inside the true gap may be missed."]}, "run_times": {"this_property": ["Our DFT code, r²SCAN single point (20 atoms, 36 k-points): 11 s on 4 vCPUs (AMD EPYC).", "Our DFT code, HSE06 single point with band energies (20 atoms, 24 k-points, bands at 3 k-points): 56 s on 16 vCPUs (AMD EPYC).", "Our DFT code, r²SCAN single point with band energies (20 atoms, 90 k-points, bands at 4 k-points): 15 s on 4 vCPUs (AMD EPYC).", "Our DFT code, r²SCAN DFPT Γ-point phonons, permittivity and Born charges with their ground state (20 atoms, 36 k-points, further k-points of its own for the field's response): 36 s on 16 vCPUs (AMD EPYC).", "pydefect, finite-size charge corrections, 17 runs: 2 to 3 s each on 4 vCPUs, summing to 38 s.", "Its runs, timed or not, include those on the perfect crystal, and the semilocal search for the defect's structures."]}}